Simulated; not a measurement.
{"series": "on hydroxylated monoclinic HfO₂(-111), with 2.3 terminal OH and 2.3 bridging OH per nm²: Hf(MeCp)₂Me(OMe) binds at O–H and loses L as HL", "what_changes": "which ligand L reacts", "about": "These values are gathered from the members' own records, and the series may have further members that aren't given here. A pair of members is compared in the methods that have both. The methods disagree on it if two put it in opposite orders, each by more than any stated margin, and it's otherwise too close to tell if one is within that margin. Signs are counted likewise. A percentage is null where the mean size is within the margin. Agreement between methods doesn't show that they're right.", "quantities": [{"quantity": "the barrier from the lowest earlier minimum on the surface to the saddle, in eV"}, {"quantity": "the largest rise on the whole way from the reactants to the products, any desorption included, in eV"}, {"quantity": "the saddle's energy from the gas, in eV", "methods_and_checks": ["Plane-wave PAW DFT on slabs in the DFT code, with no zero-point terms. A learned potential proposed the structures, r²SCAN+rVV10 converged them, and any other method is a single point on those. This sort of step missed our check against measurements. Against 4 measured apparent activation energies, of silanes with silica's OH and of water with Al–CH₃, with zero-point terms added, r²SCAN+rVV10 was off by 0.27 eV on average (31% of their mean size), and too low in 2. On the same structures the error was 0.26 eV (30%) in HSE06-D3(BJ), 0.28 eV (33%) in rev-vdW-DF2, 0.48 eV (56%) in RPBE. Of 5 differences over 0.3 eV between those cases, r²SCAN+rVV10 had the right sign in 3, and was off by 0.45 eV (55%) on average. One reference was measured in supercritical CO₂, and one is our slope through two measured rates. No barrier of a metal precursor, or on a nitride, was checked. As a rough test of energies, one molecule's ligand exchanges in r²SCAN+rVV10 released this share of a whole cycle's measured heat, which includes the film's condensation: 72% for Al₂O₃. RPBE has no dispersion term, so can put a state that dispersion binds, as it does a large adsorbed molecule, far too high. The methods' agreement is therefore also counted without it."], "members": [{"member": "Me", "note": "Its own record lists a doubt.", "r²SCAN+rVV10": -1.14, "HSE06-D3(BJ)": -1.32, "rev-vdW-DF2": -0.72, "RPBE": 1.88, "ωB97M-V": -1.02}, {"member": "MeCp", "note": "Its own record lists a doubt. Its largest rise ends at a product far above its lowest.", "r²SCAN+rVV10": -1.16, "HSE06-D3(BJ)": -1.34, "rev-vdW-DF2": -0.71, "RPBE": 1.86, "ωB97M-V": -1.04}, {"member": "OMe", "note": "Its own record lists a doubt.", "r²SCAN+rVV10": -0.98, "HSE06-D3(BJ)": -1.19, "rev-vdW-DF2": -0.59, "RPBE": 1.8, "ωB97M-V": -1.03}], "agreement": {"margin": 0.03, "all methods but RPBE": {"on_each_member's_sign": {"agree": 3, "disagree": 0}, "on_each_pair's_order": {"agree": 0, "disagree": 0, "too_close_to_tell": 3}}, "all methods": {"on_each_member's_sign": {"agree": 0, "disagree": 3}, "on_each_pair's_order": {"agree": 0, "disagree": 2, "too_close_to_tell": 1}}, "HSE06-D3(BJ) against r²SCAN+rVV10": {"on_each_member's_sign": {"agree": 3, "disagree": 0}, "on_each_pair's_order": {"agree": 2, "disagree": 0, "too_close_to_tell": 1}, "mean_difference": -0.19, "mean_absolute_difference_as_percent_of_the_mean_size": 17.4, "mean_absolute_difference_in_changes_between_members_as_percent_of_their_mean_size": 16.7}, "rev-vdW-DF2 against r²SCAN+rVV10": {"on_each_member's_sign": {"agree": 3, "disagree": 0}, "on_each_pair's_order": {"agree": 2, "disagree": 0, "too_close_to_tell": 1}, "mean_difference": 0.42, "mean_absolute_difference_as_percent_of_the_mean_size": 38.4, "mean_absolute_difference_in_changes_between_members_as_percent_of_their_mean_size": 33.3}, "ωB97M-V against r²SCAN+rVV10": {"on_each_member's_sign": {"agree": 3, "disagree": 0}, "on_each_pair's_order": {"agree": 0, "disagree": 0, "too_close_to_tell": 3}, "mean_difference": 0.0633, "mean_absolute_difference_as_percent_of_the_mean_size": 8.8, "mean_absolute_difference_in_changes_between_members_as_percent_of_their_mean_size": 94.4}, "RPBE against r²SCAN+rVV10": {"on_each_member's_sign": {"agree": 0, "disagree": 3}, "on_each_pair's_order": {"agree": 0, "disagree": 2, "too_close_to_tell": 1}, "mean_difference": 2.94, "mean_absolute_difference_as_percent_of_the_mean_size": 268.9, "mean_absolute_difference_in_changes_between_members_as_percent_of_their_mean_size": 133.3}}}, {"quantity": "the adsorption energy, in eV", "methods_and_checks": ["Plane-wave PAW DFT on slabs in the DFT code, with no zero-point terms. A learned potential proposed the structures, r²SCAN+rVV10 converged them, and any other method is a single point on those. This sort of step missed our check against measurements. Against 4 measured apparent activation energies, of silanes with silica's OH and of water with Al–CH₃, with zero-point terms added, r²SCAN+rVV10 was off by 0.27 eV on average (31% of their mean size), and too low in 2. On the same structures the error was 0.26 eV (30%) in HSE06-D3(BJ), 0.28 eV (33%) in rev-vdW-DF2, 0.48 eV (56%) in RPBE. Of 5 differences over 0.3 eV between those cases, r²SCAN+rVV10 had the right sign in 3, and was off by 0.45 eV (55%) on average. One reference was measured in supercritical CO₂, and one is our slope through two measured rates. No barrier of a metal precursor, or on a nitride, was checked. As a rough test of energies, one molecule's ligand exchanges in r²SCAN+rVV10 released this share of a whole cycle's measured heat, which includes the film's condensation: 72% for Al₂O₃. RPBE has no dispersion term, so can put a state that dispersion binds, as it does a large adsorbed molecule, far too high. The methods' agreement is therefore also counted without it."], "members": [{"member": "Me", "note": "Its own record lists a doubt.", "HSE06-D3(BJ)": -1.85, "rev-vdW-DF2": -1.1, "RPBE": 1.45, "ωB97M-V": -1.68}, {"member": "MeCp", "note": "Its own record lists a doubt. Its largest rise ends at a product far above its lowest.", "r²SCAN+rVV10": -1.75, "HSE06-D3(BJ)": -1.9, "rev-vdW-DF2": -1.27, "RPBE": 1.19, "ωB97M-V": -1.95}, {"member": "OMe", "note": "Its own record lists a doubt.", "HSE06-D3(BJ)": -1.85, "rev-vdW-DF2": -1.08, "RPBE": 1.46, "ωB97M-V": -1.68}]}, {"quantity": "the reaction energy, in eV", "methods_and_checks": ["Plane-wave PAW DFT on slabs in the DFT code, with no zero-point terms. A learned potential proposed the structures, r²SCAN+rVV10 converged them, and any other method is a single point on those. This sort of step missed our check against measurements. Against 4 measured apparent activation energies, of silanes with silica's OH and of water with Al–CH₃, with zero-point terms added, r²SCAN+rVV10 was off by 0.27 eV on average (31% of their mean size), and too low in 2. On the same structures the error was 0.26 eV (30%) in HSE06-D3(BJ), 0.28 eV (33%) in rev-vdW-DF2, 0.48 eV (56%) in RPBE. Of 5 differences over 0.3 eV between those cases, r²SCAN+rVV10 had the right sign in 3, and was off by 0.45 eV (55%) on average. One reference was measured in supercritical CO₂, and one is our slope through two measured rates. No barrier of a metal precursor, or on a nitride, was checked. As a rough test of energies, one molecule's ligand exchanges in r²SCAN+rVV10 released this share of a whole cycle's measured heat, which includes the film's condensation: 72% for Al₂O₃. RPBE has no dispersion term, so can put a state that dispersion binds, as it does a large adsorbed molecule, far too high. The methods' agreement is therefore also counted without it."], "members": [{"member": "Me", "note": "Its own record lists a doubt.", "r²SCAN+rVV10": -3.4, "HSE06-D3(BJ)": -3.54, "rev-vdW-DF2": -2.95, "RPBE": -1.04, "ωB97M-V": -3.52}, {"member": "MeCp", "note": "Its own record lists a doubt. Its largest rise ends at a product far above its lowest.", "r²SCAN+rVV10": -2.22, "HSE06-D3(BJ)": -2.4, "rev-vdW-DF2": -1.86, "RPBE": -0.69, "ωB97M-V": -2.29}, {"member": "OMe", "note": "Its own record lists a doubt.", "r²SCAN+rVV10": -1.01, "HSE06-D3(BJ)": -1.32, "rev-vdW-DF2": -0.68, "RPBE": 0.9, "ωB97M-V": -1.16}], "agreement": {"margin": 0.03, "all methods but RPBE": {"on_each_member's_sign": {"agree": 3, "disagree": 0}, "on_each_pair's_order": {"agree": 3, "disagree": 0}}, "all methods": {"on_each_member's_sign": {"agree": 2, "disagree": 1}, "on_each_pair's_order": {"agree": 3, "disagree": 0}}, "HSE06-D3(BJ) against r²SCAN+rVV10": {"on_each_member's_sign": {"agree": 3, "disagree": 0}, "on_each_pair's_order": {"agree": 3, "disagree": 0}, "mean_difference": -0.21, "mean_absolute_difference_as_percent_of_the_mean_size": 9.5, "mean_absolute_difference_in_changes_between_members_as_percent_of_their_mean_size": 7.1}, "rev-vdW-DF2 against r²SCAN+rVV10": {"on_each_member's_sign": {"agree": 3, "disagree": 0}, "on_each_pair's_order": {"agree": 3, "disagree": 0}, "mean_difference": 0.38, "mean_absolute_difference_as_percent_of_the_mean_size": 17.2, "mean_absolute_difference_in_changes_between_members_as_percent_of_their_mean_size": 5.0}, "ωB97M-V against r²SCAN+rVV10": {"on_each_member's_sign": {"agree": 3, "disagree": 0}, "on_each_pair's_order": {"agree": 3, "disagree": 0}, "mean_difference": -0.113, "mean_absolute_difference_as_percent_of_the_mean_size": 5.1, "mean_absolute_difference_in_changes_between_members_as_percent_of_their_mean_size": 3.3}, "RPBE against r²SCAN+rVV10": {"on_each_member's_sign": {"agree": 2, "disagree": 1}, "on_each_pair's_order": {"agree": 3, "disagree": 0}, "mean_difference": 1.93, "mean_absolute_difference_as_percent_of_the_mean_size": 87.5, "mean_absolute_difference_in_changes_between_members_as_percent_of_their_mean_size": 34.7}}}]}